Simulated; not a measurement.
{"fragment": "NO", "formula": "NO", "covered_by": "cod*, 2 in the cell, or 1.3 a nm²", "abbreviations": {"cod": "1,5-cyclooctadiene, C8H12"}, "face": "Ru(0001)", "about": "Part of a network of reactions for the thermal atomic layer deposition of Ru on itself. The slab was cut from the crystal at rev-vdW-DF2's lattice (a = 2.711, c = 4.276 Å), and is 6.4 Å thick, with its lowest 50% of atoms held. In rev-vdW-DF2's tests of this slab with Cl, CO and an adatom, a finer k-mesh than the energies' moved an energy of adsorption by up to 0.01 eV (0.5%), a wider cell (where the site was the same) by 0.01 eV (0.6%), and more held layers by 0.07 eV (3.3%), where the percentages are of those energies' mean size.", "method": "Plane-wave PAW DFT in our DFT code. rev-vdW-DF2 made the structures and vibrations, from starts that learned potentials proposed, and r²SCAN+rVV10, optB88-vdW and RPBE are single points on those structures. optB88-vdW is close kin to rev-vdW-DF2, so their agreement shows little. RPBE has no dispersion, so it binds large fragments too weakly, to the slab and to each other. A star marks what is adsorbed. Energies are electronic, with no zero-point energy unless they say so. PET-MAD ran with D3 dispersion. The slab is Ru100, with its lowest 50 atoms held, in a cell of 1.59 nm² by 25 Å, with a dipole correction. Its k-mesh is 2×2 shifted for structures and 3×3 shifted for energies, which are extrapolated from a Gaussian smearing of 0.2 eV. Each energy had a search for lower electronic states. rev-vdW-DF2's also tested for a magnet, and the other methods have spin only where it found one. In a bond or a structure the slab's atoms are marked (s) and the layer's (l), and z is from the slab's highest atom under the layer alone. Atoms count as bonded within 1.22 times the sum of their covalent radii plus 0.1 Å, and hollows of different stacking aren't told apart. Wavenumbers are with the slab held still, so by the reduced mass the stretch of a bond to one of its atoms is too low, by up to about half where that atom is much the lighter. The layer is held still too, so the stretch of a heavy atom's bond to one of its light atoms can be several times too low. The layer's copies are spectators, and whatever the equation names is added to them. Every structure has that same count, which stay whole on the slab but are arranged anew, and its energy is taken against the layer alone, as its own search arranged it, which needn't be the lowest way. What is added can squeeze the spectators into the rest of a small cell, which can cost more than on a wide face at this coverage. Only a metal atom that is added, bare or in a complex, may bond to spectators, and not if one of its ligands is their like. Any other bond to one counts as another species, and so as another step. Whether such a layer would form, or last at a process's temperature, isn't tested here.", "the_layer_alone_in_rev-vdW-DF2": {"copies_by_their_bonds": {"C to 2 Ru (×4); H to 1 Ru (×4)": 1, "C to 1 Ru (×4); H to 1 Ru (×2)": 1}}, "known_errors": ["Against 9 binding energies of H, O and small molecules on Ru, Rh and Ir, derived from measurements, the mean absolute error was 0.33 eV (29% of the mean size) in rev-vdW-DF2, 0.49 (43%) in r²SCAN+rVV10, 0.33 (29%) in optB88-vdW and 0.29 (25%) in RPBE. In rev-vdW-DF2, all of them were too strong. RPBE's error is mostly that of NH₃ and two alkanes, which it binds too weakly or not at all. In rev-vdW-DF2, 7 differences between them of over 0.2 eV (0.61 on average) were 25% off, and 100% had the right sign. So rev-vdW-DF2 missed our pass mark (0.2 eV and 25%, with differences under 50% off and 85% right in sign). Trends between faces are barely tested. No measured case had a halogen, a precursor or a large ligand, or was on Mo or a compound.", "That check is of clean faces. Among spectators only two values were checked, water's binding among O on Ru and CO's barrier to burning among O on Rh (with 0.44 of a layer, against the measured 0.5), and the mean absolute error was 0.18 eV (20% of the mean size) in rev-vdW-DF2, 0.33 (37%) in r²SCAN+rVV10, 0.18 (21%) in optB88-vdW and 0.27 (30%) in RPBE. These are too few for a pass.", "A lower arrangement may exist. A fragment that is no step's reactant has seldom had such a start.", "Of 161 random states and tops on covered faces, a search twice as long from another seed found one lower by over 0.1 eV for 29 (18%), by 1.12 eV at most, and only a higher one for 25. It found one for 1 of the 2 that had none.", "In 14 random cases with no spin in the narrower cells, VASP's r²SCAN+rVV10 gave the saddles' heights over their two ends within 0.008 eV of this program's on average (1.0% of their mean size), and 0.04 eV at worst."], "search": "The learned potential PET-MAD relaxed 73 starts, and then 32 changes to the lowest. Another learned potential relaxed the lowest again. DFT relaxed 4 of the proposed structures.", "reaction": "NO(g) → NO*", "its_energy_eV": {"covered": {"rev-vdW-DF2": -3.01, "r²SCAN+rVV10": -3.03, "optB88-vdW": -2.96, "RPBE": -2.29, "range": "0.74 eV, 26% of their mean size (0.07 eV without RPBE)", "signs": "agree"}, "clean": {"rev-vdW-DF2": -2.86, "r²SCAN+rVV10": -2.9, "optB88-vdW": -2.79, "RPBE": -2.18}}, "rise_from_the_clean_face_eV": {"rev-vdW-DF2": -0.14, "r²SCAN+rVV10": -0.13, "optB88-vdW": -0.16, "RPBE": -0.11, "range": "0.05 eV, 37% of their mean size (0.03 eV without RPBE)", "signs": "agree"}, "in_rev-vdW-DF2": {"bonded": "N to 3 Ru", "bonded_on_the_clean_face": "N to 3 Ru", "bonds_to_the_slab_Å": {"N1–Ru(s)": [2.02, 2.03, 2.04]}, "own_bonds_Å": {"N1–O2": 1.24}, "bader_charge_e": -0.75, "bader_charges_e": {"N1": -0.28, "O2": -0.48}, "work_function_eV": {"the_layer_alone": 3.68, "with_it": 3.84}, "wavenumbers_cm-1": "144 148 340 407 412 1340", "to_the_nearest_spectators_Å": ["O2–H(l) 3.14", "N1–H(l) 3.69"], "structure_Å": "N1 0.00 0.00 0.83; O2 0.03 0.03 2.07; Ru(s) -1.41 -0.82 -0.39; Ru(s) 0.00 1.60 -0.42; Ru(s) 1.38 -0.82 -0.40; H(l) 3.05 0.25 2.89; H(l) -1.27 3.42 1.37"}, "notes": ["Some of the clean face's values are from a cell of another width."], "run_times": ["a search for a fragment's layers with the learned potential PET-MAD (260 atoms): 7,534 s on 16 vCPUs (AMD EPYC).", "anneals by molecular dynamics, and relaxations with a learned potential, and not DFT (140 atoms): 61 s on one shared H100.", "relaxations with a learned potential, and not DFT, 2 runs (140 to 142 atoms): 1 s each on one shared H100.", "rev-vdW-DF2 relaxation of a slab in our DFT code, 8 runs (140 to 142 atoms): 224 to 669 s each on 16 vCPUs (AMD EPYC, Intel Xeon).", "rev-vdW-DF2 single point on a slab in our DFT code, with a search for lower electronic states, 3 runs (140 to 142 atoms): 154 to 1,360 s each on 16 vCPUs (AMD EPYC, Intel Xeon).", "a search for a fragment's poses with the learned potential PET-MAD (102 atoms): 141 s on 16 vCPUs (Intel Xeon).", "a search for a fragment's poses among spectators with the learned potential PET-MAD (142 atoms): 611 s on 16 vCPUs (Intel Xeon).", "r²SCAN+rVV10 single point on a slab in our DFT code, with a search for lower electronic states, 2 runs (140 to 142 atoms): 619 to 856 s each on 16 vCPUs (AMD EPYC, Intel Xeon).", "optB88-vdW single point on a slab in our DFT code, with a search for lower electronic states, 2 runs (140 to 142 atoms): 165 to 218 s each on 16 vCPUs (AMD EPYC, Intel Xeon).", "RPBE single point on a slab in our DFT code, with a search for lower electronic states, 2 runs (140 to 142 atoms): 94 to 106 s each on 16 vCPUs (AMD EPYC).", "rev-vdW-DF2 force constants of an adsorbate by finite differences in our DFT code (142 atoms): 589 s on 16 vCPUs (Intel Xeon)."]}